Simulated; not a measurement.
{"formula": "BaYb2CuO5", "space_group": "Pnma", "property": "the electronic and static permittivities, Born charges and optical vibrations at Γ", "method": {"name": "the dielectric response, starting from the crystal as relaxed in HSE06+D3", "program": "Our DFT code for the ground state", "in_general": "Perturbation theory gives the electronic permittivity and, except in most magnets, the Born charges. Where it can't take the ground state's functional, another stands in. Harmonic vibrations give the ions' part. Against measurements, r²SCAN's electronic permittivity was typically 5% off (HSE06's 2%), at worst 31% high or 66% low, and the top frequency 3%. Across 120 crystals, r²SCAN's static permittivity was typically 4% off below 20, and 21% above. Our DFT code gives the electrons' response and force constants. A repeat uses VASP. Our own scripts take slopes where runs give only forces or Berry phases, impose symmetry and sum rules, find the modes, and apply Gonze and Lee's formulas."}, "structure": {"cell": {"a": 11.924, "b": 5.551, "c": 6.98}, "sites": [["Ba", "4c", 0.0957, 0.25, 0.0712], ["Yb", "4c", 0.2117, 0.25, 0.618], ["Yb", "4c", 0.4262, 0.25, 0.8976], ["Cu", "4c", 0.34, 0.25, 0.2868], ["O", "4c", 0.3996, 0.25, 0.5827], ["O", "8d", 0.0671, 0.5054, 0.6647], ["O", "8d", 0.2274, 0.0029, 0.3591]], "relaxed_in": "HSE06+D3", "starting_structure": "a measured one from the Crystallography Open Database"}, "values": {"electronic_permittivity": null, "static_permittivity": null, "refractive_index": null, "birefringence": null, "lowest_optical_vibration_at_Γ_in_cm⁻¹": null, "highest_vibration_at_Γ_without_the_longitudinal_shift_in_cm⁻¹": null, "highest_vibration_at_Γ_with_the_longitudinal_shift_in_cm⁻¹": null}, "notes_on_the_results": {"notes": ["Permittivity: no result. Its electrons found their state only from a start with a U, so the response's own runs could settle in another."]}}